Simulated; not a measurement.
{"material": "amorphous Si₅₃Mg₄₇ oxide", "family": "silicate glasses and oxynitrides", "design": {"base": "Si", "second": "Mg", "second_percent": 47, "third": null, "third_percent": 0, "fourth": null, "fourth_percent": 0, "nitrogen": 0}, "nominal_atomic_percent": {"Mg": 18.58, "O": 60.47, "Si": 20.95}, "method": "One cell of this glass, which learned potentials quenched from the melt and DFT then relaxed. One cell's values scatter about the glass's. Springs kept the hot anions from pairing. So fast a quench leaves more disorder than a real glass has, and the composition may really crystallise or unmix. VASP then calculated the cells in r²SCAN+rVV10 at one k-point, without spin. A cell counts as relaxed if no force is over 0.15 eV/Å. A learned potential proposes how the ions follow a strain or a field, and directions in which it slides are pinned. That can leave one cell's modulus a fifth too high. The moduli are Voigt's averages, an upper bound. Neighbours are counted within 1.32 times the cation's usual distance to its three nearest anions, and their means are over the cations. The mean bond length averages each kind of bond's median. The formation energy is from the elements' crystals and molecules, whose runs had their own cutoff and k-meshes, with no correction. The electrons' responses are plain r²SCAN's. The spectrum is of independent electrons on a finer mesh, with the empty bands raised by HSE06's shift. Tauc's line is fitted where α is 30,000 to 200,000 per cm, and no gap is given where it ends well below the cells' lowest transitions. The index is at 633 nm, from ε∞ in a finite field, with that spectrum's dispersion.", "check_against_measurements": {"summary": "Against measurements on dense films and bulk glasses of oxides and oxynitrides, this method's mean error, and its root-mean-square error in a change, were: density 1% low and 5% (45 cases); Young's modulus 18% low and 21% (29 cases); index 1% high and 3% (34 cases); dielectric constant κ 3% low and 37% (76 cases); Tauc gap 13% low and 23% (31 cases, and 1 with no value). Over amorphous materials of all sorts, they were 1% high and 2% for 50 bond lengths, and 1% high and 13% for 53 coordination numbers. No formation energy or thermal conductivity was compared.", "properties": {"density": {"bar": "met", "least_change_taken_as_resolved": "12%"}, "Young's modulus": {"bar": "missed, with an error in a change of 21% (23% among films), against a bar of 11% and 64% for predicting no change", "least_change_taken_as_resolved": "26%"}, "refractive index": {"bar": "missed, with an error in a change of 4.1% among films, against a bar of 3.5% and 19% for predicting no change", "least_change_taken_as_resolved": "7%"}, "dielectric constant κ": {"bar": "missed, with an error in a change of 37% (45% among films), against a bar of 15% and 90% for predicting no change", "least_change_taken_as_resolved": "57%"}, "Tauc gap": {"bar": "missed, with an error in a change of 23%, against a bar of 9% and 39% for predicting no change", "least_change_taken_as_resolved": "26%"}, "mean bond length": {"bar": "missed, with an error in a change of 2.7% among films, against a bar of 2% and 22% for predicting no change", "least_change_taken_as_resolved": "4%"}, "mean coordination number": {"bar": "missed, with an error in a change of 13% (15% among films), against a bar of 10% and 69% for predicting no change", "least_change_taken_as_resolved": "17%"}}}, "atoms_in_the_cell": {"Mg": 19, "O": 61, "Si": 21}, "density_g_per_cm3": 2.63, "youngs_modulus_gpa": 97.816, "mean_coordination": 4.3, "mean_bond_length_angstrom": 1.82, "formation_energy_ev_per_atom": -2.984, "static_dielectric_constant": 6.283, "refractive_index": 1.561, "tauc_gap_ev": 5.811, "bulk_modulus_gpa": 67.402, "shear_modulus_gpa": 38.874, "electronic_dielectric_constant": 2.405, "hse06_gap_between_levels_at_gamma_ev": 5.466, "failures": [], "structure_from_the_learned_potential": {"cubic_cell_side_angstrom": 10.9, "positions_angstrom": {"Mg": [[9.513, 10.532, 10.727], [8.275, 6.439, 9.783], [7.496, 1.033, 8.454], [8.801, 0.672, 3.668], [5.396, 3.075, 10.783], [9.289, 6.949, 6.939], [9.763, 4.468, 7.261], [7.502, 4.476, 1.557], [1.988, 3.357, 3.334], [9.429, 9.628, 7.74], [4.788, 0.775, 7.391], [6.809, 4.314, 8.443], [5.796, 6.787, 0.516], [0.687, 10.124, 2.132], [9.495, 3.38, 4.466], [2.863, 9.04, 0.375], [5.853, 1.121, 2.1], [2.493, 0.474, 5.76], [9.175, 7.362, 1.318]], "O": [[9.984, 7.119, 10.474], [9.32, 5.608, 5.473], [6.276, 8.325, 2.046], [2.501, 10.749, 1.577], [8.38, 1.083, 10.195], [8.342, 5.472, 8.11], [3.675, 7.21, 0.906], [10.553, 0.524, 1.138], [6.645, 0.467, 6.761], [4.894, 3.754, 3.829], [6.36, 7.242, 9.561], [10.15, 2.083, 3.168], [2.448, 3.376, 8.756], [2.753, 4.99, 10.718], [10.419, 9.478, 9.385], [3.734, 7.835, 5.258], [2.873, 1.073, 7.613], [0.465, 1.747, 8.347], [7.436, 3.623, 10.21], [7.915, 2.009, 4.844], [5.898, 8.804, 4.617], [2.853, 5.822, 8.188], [9.221, 0.599, 7.493], [1.204, 6.229, 1.661], [7.726, 6.222, 0.795], [0.834, 8.809, 0.683], [1.711, 7.737, 6.812], [7.734, 7.188, 3.955], [4.118, 10.297, 6.096], [8.13, 8.212, 7.884], [1.486, 6.939, 4.217], [1.621, 9.45, 4.881], [4.092, 9.795, 10.029], [8.498, 9.191, 0.897], [10.248, 2.869, 6.274], [10.135, 8.841, 6.106], [5.533, 8.313, 7.195], [4.124, 1.984, 1.03], [5.302, 6.353, 3.424], [5.518, 4.762, 1.36], [10.009, 6.682, 3.057], [8.331, 4.611, 3.317], [5.282, 2.401, 5.962], [9.683, 2.96, 0.7], [2.859, 2.249, 4.708], [0.098, 5.967, 7.723], [3.175, 4.989, 2.444], [7.164, 2.404, 1.38], [1.468, 7.62, 9.391], [6.618, 9.853, 9.11], [0.503, 4.521, 3.666], [7.373, 10.715, 2.771], [10.318, 10.188, 3.738], [4.893, 4.323, 9.265], [0.411, 0.416, 5.98], [2.172, 1.244, 10.248], [5.512, 1.189, 9.399], [4.969, 1.069, 3.717], [1.449, 2.34, 1.657], [7.41, 2.827, 7.376], [6.088, 10.549, 0.669]], "Si": [[0.634, 6.031, 3.181], [4.787, 4.949, 2.787], [2.657, 1.312, 0.895], [6.604, 8.348, 8.414], [4.487, 2.313, 4.522], [6.245, 7.661, 3.563], [3.31, 4.649, 9.207], [2.038, 1.825, 8.742], [6.916, 1.924, 6.106], [8.793, 5.974, 4.006], [4.836, 8.903, 5.849], [10.477, 1.463, 7.022], [0.192, 8.237, 10.197], [2.15, 7.928, 5.297], [10.668, 2.033, 1.653], [7.148, 9.681, 1.602], [8.208, 2.442, 0.113], [5.449, 10.581, 10.037], [1.49, 6.698, 8.032], [2.711, 5.935, 1.116], [0.03, 9.873, 5.185]]}}, "structure_relaxed_by_dft": {"cubic_cell_side_angstrom": 10.858, "positions_angstrom": {"Mg": [[9.494, 10.508, 10.661], [8.241, 6.329, 9.779], [7.448, 1.001, 8.419], [8.772, 0.676, 3.667], [5.387, 3.055, 10.744], [9.253, 6.915, 6.911], [9.751, 4.452, 7.251], [7.468, 4.472, 1.559], [1.979, 3.349, 3.347], [9.39, 9.576, 7.698], [4.74, 0.778, 7.379], [6.772, 4.296, 8.382], [5.771, 6.768, 0.522], [0.676, 10.076, 2.129], [9.448, 3.374, 4.456], [2.854, 9.011, 0.396], [5.829, 1.133, 2.106], [2.473, 0.471, 5.728], [9.158, 7.358, 1.301]], "O": [[9.946, 7.061, 10.415], [9.307, 5.575, 5.45], [6.251, 8.307, 2.044], [2.491, 10.707, 1.597], [8.366, 1.111, 10.132], [8.304, 5.452, 8.056], [3.664, 7.192, 0.929], [10.522, 0.528, 1.129], [6.588, 0.44, 6.73], [4.896, 3.728, 3.811], [6.339, 7.186, 9.529], [10.12, 2.075, 3.17], [2.402, 3.368, 8.717], [2.767, 4.968, 10.667], [10.389, 9.427, 9.333], [3.736, 7.805, 5.204], [2.831, 1.067, 7.583], [0.423, 1.724, 8.342], [7.452, 3.68, 10.164], [7.873, 2.008, 4.824], [5.894, 8.798, 4.614], [2.879, 5.794, 8.124], [9.156, 0.578, 7.437], [1.182, 6.184, 1.622], [7.696, 6.223, 0.835], [0.822, 8.761, 0.689], [1.724, 7.717, 6.772], [7.711, 7.176, 3.972], [4.08, 10.258, 6.088], [8.084, 8.184, 7.819], [1.488, 6.919, 4.169], [1.617, 9.422, 4.837], [4.057, 9.761, 9.987], [8.468, 9.173, 0.872], [10.207, 2.858, 6.251], [10.102, 8.781, 6.076], [5.481, 8.256, 7.183], [4.123, 1.982, 1.046], [5.294, 6.328, 3.427], [5.489, 4.752, 1.341], [9.964, 6.667, 3.036], [8.287, 4.593, 3.308], [5.246, 2.403, 5.961], [9.669, 2.982, 0.703], [2.839, 2.232, 4.697], [0.121, 5.938, 7.692], [3.159, 4.968, 2.443], [7.125, 2.41, 1.342], [1.49, 7.58, 9.355], [6.589, 9.808, 9.083], [0.488, 4.502, 3.653], [7.348, 10.696, 2.765], [10.258, 10.143, 3.714], [4.883, 4.271, 9.205], [0.4, 0.409, 5.953], [2.162, 1.239, 10.224], [5.485, 1.196, 9.363], [4.959, 1.04, 3.731], [1.457, 2.347, 1.664], [7.379, 2.789, 7.362], [6.057, 10.525, 0.671]], "Si": [[0.626, 6.006, 3.149], [4.772, 4.929, 2.778], [2.654, 1.311, 0.911], [6.572, 8.299, 8.385], [4.468, 2.297, 4.515], [6.226, 7.647, 3.56], [3.305, 4.617, 9.153], [2.002, 1.813, 8.721], [6.876, 1.901, 6.085], [8.76, 5.956, 3.992], [4.818, 8.876, 5.833], [10.419, 1.449, 6.996], [0.199, 8.184, 10.15], [2.153, 7.903, 5.252], [10.638, 2.035, 1.653], [7.123, 9.661, 1.596], [8.198, 2.469, 0.094], [5.416, 10.544, 10.003], [1.515, 6.673, 7.988], [2.702, 5.908, 1.108], [0.023, 9.825, 5.155]]}}, "run_times": ["melt and quench on the learned potential PET-MAD-S 1.6 (with VASP's single points, to correct its pressure), 6 runs (99 to 101 atoms): 6,031 to 6,284 s each on 4 vCPUs (AMD EPYC).", "r²SCAN+rVV10 relaxation in VASP, 6 runs (99 to 101 atoms): 242 to 453 s each on 16 vCPUs (AMD EPYC, Intel Xeon).", "r²SCAN response to a field in VASP, 4 runs (99 to 101 atoms): 448 to 1,061 s each on 16 vCPUs (AMD EPYC, Intel Xeon).", "r²SCAN+rVV10 force constants in VASP, 4 runs (99 to 101 atoms): 392 to 610 s each on 16 vCPUs (AMD EPYC, Intel Xeon).", "r²SCAN+rVV10 elastic constants in VASP, 6 runs (99 to 101 atoms): 610 to 1,135 s each on 16 vCPUs (AMD EPYC, Intel Xeon).", "HSE06 levels in VASP, 4 runs (99 to 101 atoms): 79 to 139 s each on 16 vCPUs (AMD EPYC).", "r²SCAN optical spectrum in VASP, 4 runs (99 to 101 atoms): 276 to 463 s each on 16 vCPUs (AMD EPYC, Intel Xeon).", "r²SCAN response to a field in VASP (again, by damped steps, as the Born charges had missed their sum rule) (101 atoms): 1,503 s on 16 vCPUs (AMD EPYC)."]}